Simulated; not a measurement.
{"fragment": "CH2C(O)CHCHCHC", "formula": "C6H5O", "face": "Rh(211)", "about": "Part of a network of reactions for the thermal atomic layer deposition of Rh on itself. The slab was cut from the crystal at rev-vdW-DF2's lattice (a = 3.811 Å), and is 8.4 Å thick, with its lowest 50% of atoms held. It has (111) terraces three atoms wide, between (100) steps. In rev-vdW-DF2's tests of this slab with Cl, CO and an adatom, a finer k-mesh than the energies' moved an energy of adsorption by up to 0.02 eV (1.3%), a wider cell (where the site was the same) by 0.006 eV (0.4%), and more held layers by 0.03 eV (1.7%), where the percentages are of those energies' mean size. The clean slab has no moment in rev-vdW-DF2, but r²SCAN+rVV10 has a magnetic state that is 2 meV an atom lower, which isn't used.", "method": "Plane-wave PAW DFT. rev-vdW-DF2 made the structures and vibrations, from starts that learned potentials proposed, and r²SCAN+rVV10, optB88-vdW and RPBE are single points on those structures. optB88-vdW is close kin to rev-vdW-DF2, so their agreement shows little, and RPBE has no dispersion, so it binds large fragments too weakly. A star marks what is adsorbed. Each fragment is alone in its cell on a clean face, where a film that grows is crowded and rough. Energies are electronic, with no zero-point energy unless they say so. The slab is Rh72, with its lowest 36 atoms held, in a cell of 1.07 nm² by 25 Å, with a dipole correction. Its k-mesh is 2×2 shifted for structures and 3×3 for energies, which are extrapolated from a Gaussian smearing of 0.2 eV. Each energy had a search for lower electronic states. rev-vdW-DF2's also tested for a magnet, and the other methods have spin only where it found one. Free molecules and solids were relaxed in rev-vdW-DF2 too, in cells and meshes of their own, and each method has one cutoff for them and the slab. Atoms count as bonded within 1.22 times the sum of their covalent radii plus 0.1 Å, and hollows of different stacking aren't told apart. Wavenumbers are with the slab held still, so by the reduced mass the stretch of a bond to one of its atoms is too low, by up to about half where that atom is much the lighter.", "search": "The learned potential PET-MAD relaxed 112 starts, which were made by docking it at random sites. It then tried 96 changes to the lowest. Another learned potential relaxed 144 more starts. DFT relaxed 5 of the proposed structures.", "known_errors": ["Against 9 binding energies of H, O and small molecules on Ru, Rh and Ir, derived from measurements, the mean absolute error was 0.33 eV (29% of the mean size) in rev-vdW-DF2, 0.49 (43%) in r²SCAN+rVV10, 0.33 (29%) in optB88-vdW and 0.29 (25%) in RPBE. In rev-vdW-DF2, all of them were too strong. RPBE's error is mostly that of NH₃ and two alkanes, which it binds too weakly or not at all. In rev-vdW-DF2, 7 differences between them of over 0.2 eV (0.61 on average) were 25% off, and 100% had the right sign. So rev-vdW-DF2 missed our pass mark (0.2 eV and 25%, with differences under 50% off and 85% right in sign). Trends between faces are barely tested. No measured case had a halogen, a precursor or a large ligand, or was on Mo or a compound.", "A random 75 early fragments were searched again, about three times as hard and from another seed. In rev-vdW-DF2 that found a state over 0.1 eV lower (3% of a mean formation energy) in 6 of them, by at most 0.8 eV. The larger ones among them had had about 50 to 65 starts on PET-MAD, where later ones have 112."], "first_starts_that_became_something_else_on_PET-MAD": {"cyclo[C(O)CH2CCHCHCH]*": 2, "CHC(O)CHCHCHC* + H*": 1, "cyclo[C(O)CH2CH(C)CHCH]*": 1}, "formation_energy_eV": {"reaction": "6 CH4(g) + H2O(g) → CH2C(O)CHCHCHC* + 10.5 H2(g)", "rev-vdW-DF2": 5.07, "r²SCAN+rVV10": 5.57, "optB88-vdW": 5.17, "RPBE": 7.72, "range": "2.65 eV, 45% of their mean size (0.50 eV without RPBE)", "signs": "agree"}, "in_rev-vdW-DF2": {"bonded": "C to 4 Rh; C to 1 Rh (×5); O to 1 Rh", "bonds_to_the_slab_Å": {"C1–Rh(s)": [2.09, 2.1, 2.15, 2.18], "C2–Rh(s)": [2.29], "C4–Rh(s)": [2.17], "C6–Rh(s)": [2.16], "C8–Rh(s)": [2.41], "C9–Rh(s)": [2.13], "O12–Rh(s)": [2.03]}, "own_bonds_Å": {"C1–C2": 1.46, "C2–C4": 1.43, "C4–C6": 1.48, "C6–C8": 1.49, "C8–C9": 1.44, "C8–O12": 1.32}, "bader_charge_e": -0.86, "bader_charges_e": {"C1": -0.38, "C2": -0.06, "C4": -0.07, "C6": -0.09, "C8": 0.62, "C9": -0.12, "O12": -1.02}, "work_function_eV": {"clean": 5.15, "with_it": 4.84}, "d_band_centre_of_the_bonded_atoms_when_clean_eV": -1.73, "largest_move_of_a_slab_atom_Å": 0.21, "wavenumbers_cm-1": "84 149 192 286 325 337 369 380 384 410 463 486 496 613 642 680 745 813 856 878 908 930 973 1072 1160 1239 1252 1279 1354 1394 1428 2985 2988 3018 3030 3099", "poses_and_their_eV_above_it_on_the_structures_mesh": [["C to 4 Rh; C to 1 Rh (×5); O to 1 Rh", 0.0], ["C to 3 Rh; C to 1 Rh (×4); O to 1 Rh", 0.14], ["C to 4 Rh; C to 1 Rh (×4); O to 1 Rh", 0.22], ["C to 4 Rh; C to 1 Rh (×5); O to 1 Rh", 0.24], ["C to 4 Rh; C to 1 Rh (×4); O to 1 Rh", 0.25]], "structure_Å": "C1 0.00 0.00 0.18; C2 0.50 1.03 1.08; H3 -0.28 1.61 1.58; C4 1.82 1.39 1.49; H5 1.79 2.21 2.21; C6 3.12 0.69 1.43; H7 3.17 -0.37 1.71; C8 4.29 1.51 1.86; C9 4.20 2.91 2.17; H10 3.28 3.33 2.60; H11 5.12 3.36 2.55; O12 5.47 0.93 1.92; Rh(s) -0.75 1.33 -1.39; Rh(s) 1.33 -0.38 -1.38; Rh(s) -2.10 -0.42 0.02; Rh(s) -0.06 -2.10 0.03; Rh(s) 1.65 2.20 -0.51; Rh(s) 3.74 0.48 -0.63; Rh(s) 4.13 3.08 0.04; Rh(s) 6.21 1.26 0.06"}, "run_times": ["a search for a fragment's poses with the learned potential PET-MAD (84 atoms): 574 s on 16 vCPUs (AMD EPYC).", "relaxations with a learned potential, and not DFT (84 atoms): 23 s on one shared H100.", "rev-vdW-DF2 relaxation of a slab, 6 runs (72 to 84 atoms): 34 to 368 s each on 16 vCPUs (AMD EPYC, Intel Xeon).", "rev-vdW-DF2 single point on a slab, with a search for lower electronic states, 3 runs (72 to 84 atoms): 25 to 654 s each on 16 vCPUs (AMD EPYC, Intel Xeon).", "r²SCAN+rVV10 single point on a slab, with a search for lower electronic states, 2 runs (72 to 84 atoms): 122 to 417 s each on 16 vCPUs (AMD EPYC, Intel Xeon).", "optB88-vdW single point on a slab, with a search for lower electronic states, 2 runs (72 to 84 atoms): 38 to 58 s each on 16 vCPUs (AMD EPYC).", "RPBE single point on a slab, with a search for lower electronic states, 2 runs (72 to 84 atoms): 29 to 104 s each on 16 vCPUs (AMD EPYC, Intel Xeon).", "rev-vdW-DF2 force constants of an adsorbate by finite differences in the DFT code, 2 runs (84 atoms): 583 to 750 s each on 16 vCPUs (AMD EPYC)."]}